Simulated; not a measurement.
{"formula": "GaZrBr5", "space_group": "C2/c", "property": "refractive index and optical absorption", "method": {"name": "r²SCAN+rVV10 by independent particles, moved to HSE06's gap, without excitons, local fields, phonons or spin–orbit coupling", "program": "dft", "known_error": "In our tests on 54 crystals with direct gaps over 1.2 eV, it missed the refractive index measured below the gap by 3% on average, while Abbe numbers were about a quarter too high, and absorption near the edge was often only half the measured."}, "notes": ["Local fields would lower the index and the absorption most for light polarised perpendicular to its chains.", "The onsets share the error of HSE06's gap. In our tests on 31 oxides and halides of Zn, Cd, Ga, In, Ge, Sn or Sb, HSE06's gap was nearly always narrower than the measured one, by 0.55 eV on average.", "Coordinates of k are in the reciprocal axes of the conventional cell.", "The remaining notes are on the crystal's structure and ground state.", "The gap of a halide in r²SCAN+rVV10 is typically 25 to 35% too narrow, by our tests."], "structure": {"cell": {"a": 14.664, "b": 7.518, "c": 10.081, "beta": 112.76}, "sites": [["Ga", "4e", 0, 0.419, 0.25], ["Zr", "4a", 0, 0, 0], ["Br", "4e", 0, 0.8672, 0.25], ["Br", "8f", 0.1303, 0.2381, 0.512], ["Br", "8f", 0.137, 0.2271, 0.1398]], "relaxed_in": "r²SCAN+rVV10", "starting_structure": "a calculated one from the Alexandria database"}, "values": {"refractive_index_at_long_wavelengths": 2.07, "electronic_permittivity": 4.27, "refractive_index_at_589_nm": 2.22, "refractive_index_at_589_nm_by_polarisation": {"nearly perpendicular to the bc plane": 2.12, "at 4° from c": 2.24, "along b": 2.31}, "birefringence_at_long_wavelengths": 0.105, "birefringence_at_589_nm": 0.186, "abbe_number": null, "onset_of_direct_absorption_at_1_per_μm_eV": 2.7, "onset_above_band_gap_eV": 0.08, "onset_of_direct_absorption_at_10_per_μm_eV": 3.06, "direct_absorption_at_589_nm_per_μm": 0, "efficiency_of_an_ideal_solar_cell_0.5_μm_thick_by_direct_absorption_percent": 8.8}, "ground_state": {"method": "r²SCAN+rVV10", "program": "dft", "energy_above_hull_meV_per_atom": 101, "magnetic_order": "none"}, "notes_on_the_results": {"notes": ["Every transition is moved up by 0.52 eV, which makes the least direct gap 2.62 eV, as in HSE06. That is also its band gap.", "The transition across r²SCAN+rVV10's least direct gap, at the zone-boundary point k = (1, 0, 0), is weak: its Kane energy 2|p|²/m is 0.18 eV, as a mean over polarisations. The first transition at that point whose mean Kane energy is 1 eV or more lies 1.38 eV higher.", "Some polarisation reaches 1 per μm at 2.64 eV, and at 3.26 eV all of them do, a spread of 0.62 eV. The first polarisation lies along b and the last perpendicular to the bc plane, 90° apart.", "Up to 10 eV, the mean ε₂, smoothed by 0.1 eV, has peaks of 3.3 at 3.4 eV, 4.7 at 4.0 eV, 5.2 at 6.1 eV and 3.7 at 7.8 eV.", "The mean index rises by 0.1838 from 656 to 486 nm, for an Abbe number of 6.7, which doesn't count, since the crystal absorbs at or near those wavelengths.", "Sunlight (AM1.5G) offers 4.8 mA/cm² above the band gap of 2.62 eV, of which a film 500 nm thick on a mirror, with no reflection at its front, absorbs 4.1. With only the radiative loss of a perfect absorber with that gap, a film's efficiency would be 8.8%."]}, "run_times": {"this_property": ["HSE06 single point with band energies (14 atoms, 3×3×3 k-mesh, bands at 6 k-points): 37 s on 32 vCPUs (Intel Xeon).", "r²SCAN+rVV10 single point with independent-particle optics (14 atoms, 36 k-points, 157 bands, k·p interpolation between the k-points): 2.6 min on 4 vCPUs (Intel Xeon).", "r²SCAN+rVV10 single point with independent-particle optics (14 atoms, 36 k-points, 1 k-point for the optics, 40 empty bands): 68 s on 4 vCPUs (Intel Xeon).", "Together these used 35 vCPU-minutes."]}}